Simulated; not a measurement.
{"formula": "Ta5Mo4Rh", "space_group": "P4/mmm", "property": "plasma frequency and Fermi velocity", "method": {"name": "r²SCAN", "program": "The DFT code and BoltzTraP2 26.3.1", "known_error": "In our tests on 28 metals, its plasma frequencies missed the measured ones by 13% in the median and were mostly too high, most of all in the magnets Fe and FeSn, at 1.7 and 2.6 times the measured."}, "notes": ["BoltzTraP2 interpolated the bands from 1965 irreducible k-points. The sums over the Fermi surface are at 300 K, without spin–orbit coupling. The plasma frequency is Drude's, unscreened. All electrons are taken to have one mean free path λ, which isn't calculated. Correlations that make electrons heavier are left out."], "values": {"plasma_frequency_eV": 4.88, "rms_fermi_velocity_1e5_m_per_s": 5.32, "resistivity_times_mean_free_path_1e-16_ohm_m2": 12.1, "lowest_plasma_frequency_eV": 3.99, "highest_plasma_frequency_eV": 5.27, "resistivity_times_mean_free_path_along_best_axis_1e-16_ohm_m2": 10.3, "resistivity_times_mean_free_path_along_worst_axis_1e-16_ohm_m2": 18.1}, "structure": {"cell": {"a": 3.219, "c": 15.942}, "sites": [["Ta", "1a", 0, 0, 0], ["Ta", "2g", 0, 0, 0.2019], ["Ta", "2g", 0, 0, 0.3993], ["Mo", "2h", 0.5, 0.5, 0.1005], ["Mo", "2h", 0.5, 0.5, 0.3038], ["Rh", "1d", 0.5, 0.5, 0.5]], "relaxed_in": "r²SCAN", "starting_structure": "a calculated one from the Alexandria database"}, "ground_state": {"method": "r²SCAN", "program": "dft", "energy_above_hull_meV_per_atom": 31, "magnetic_order": "none"}, "notes_on_the_results": {"notes": ["The plasma frequency is 5.27 eV in the ab plane and 3.99 along c, with a root mean square of 4.88. On their own k-mesh, these sums have 0.53 states per eV and atom at the Fermi level.", "The resistivity times λ is 10.3 × 10⁻¹⁶ Ω m² in the ab plane and 18.1 along c, with a harmonic mean of 12.1."]}, "run_times": {"this_property": ["r²SCAN single point with band energies (10 atoms, 288 k-points, bands at 56 k-points): 17 s on 4 vCPUs (AMD EPYC).", "r²SCAN single point with band energies, 9 runs (10 atoms, 288 k-points): from 8 s (bands at 132 k-points) to 23 s (bands at 982 k-points) on 16 vCPUs (AMD EPYC), summing to 2.8 min.", "BoltzTraP2, band interpolation and Boltzmann transport, 5 runs (10 atoms, 13 bands): from 7 s (56 irreducible k-points) to 47 s (1,965 irreducible k-points) on 4 vCPUs (AMD EPYC), summing to 89 s.", "Together these used 51 vCPU-minutes."]}}